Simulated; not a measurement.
{"formula": "CaCu3O4", "space_group": "Pm-3n", "property": "surface energy and band edges", "of": {"face": "(1 1 0)", "termination": "half a plane of CuO2, with Cu at 0.99 Å beneath it as cut"}, "method": {"name": "r²SCAN on a slab, with HSE06 for the band edges that are marked so", "program": "dft", "known_error": "Magnets with a gap are untested, and on ten faces of other crystals ionisation energies were on average 0.8 eV too low in r²SCAN and 0.4 eV off in HSE06, and up to 1.7 and 1.1 too low."}, "notes": ["The slab was started in the crystal's magnetic order, and no other was tried at the face.", "The band edges given are the crystal's own.", "The surface stress is rough: in our test on one face of a metal, it went from 0.8 to 1.9 N/m with the mesh and the thickness.", "The moments are sizes, for each element's outermost atoms, however deep those lie. Each is within a sphere whose radius is about 0.4 of its atom's shortest bond, so a change in that bond at the face changes the value by that alone.", "The cut leaves half of one plane on each side, and a face that ends in a whole plane can have very different values.", "The slab's atoms weren't shaken in DFT, so any distortion that orders the orbitals at the face may have been missed. In our tests with a U on six faces whose ions have a choice of orbitals, shaking lowered two surface energies, by 12 and 23%.", "The slab is bare and stoichiometric. A learned potential (PET-OMat) chose its cut and starting positions, from which r²SCAN relaxed it, with its middle held. A reconstruction may have been missed.", "The remaining notes are on the crystal's structure and ground state.", "r²SCAN can choose the wrong magnetic order, or give one to a crystal that really has none."], "caution": "Some of these results are doubtful; see the notes after them.", "structure": {"cell": {"a": 5.544}, "sites": [["Ca", "2a", 0, 0, 0], ["Cu", "6c", 0.25, 0, 0.5], ["O", "8e", 0.25, 0.25, 0.25]], "relaxed_in": "r²SCAN", "starting_structure": "a calculated one from the Materials Project", "slab": {"atoms": 96, "thickness_A": 23.5, "surface_cell": {"a": 5.56, "b": 7.83, "gamma": 90.0}}}, "values": {"surface_energy_J_per_m2": 1.34, "ionisation_energy_eV": 5.69, "electron_affinity_eV": 5.49, "ionisation_energy_hse06_eV": 6.49, "electron_affinity_hse06_eV": 4.1, "work_function_eV": 5.63, "gap_at_face_eV": 0.0, "tensile_surface_stress_averaged_over_directions_N_per_m": 0.7, "outer_atoms_move_out_from_slab_middle_A": {"O": -0.12, "Cu": -0.26}, "moment_within_spheres_of_topmost_atoms_μB": {"Cu": 0.45}, "their_moment_within_spheres_in_the_crystal_μB": {"Cu": 0.52}}, "ground_state": {"method": "r²SCAN", "program": "dft", "energy_above_hull_meV_per_atom": 0, "magnetic_order": "antiferromagnetic"}, "notes_on_the_results": {"notes": ["The slab has next to no gap. That may be because its faces have states of their own, but also because its d or f electrons have filled other orbitals than in the crystal, so all its values are doubtful.", "HSE06 was run on a mesh that is coarse for a slab with no gap, so its band edges are less sure.", "The cut breaks 13.8 Cu–O (1.96 Å) and 9.2 Ca–O (2.39 to 2.41 Å) bonds per nm², besides 9.2 Cu–Cu (2.78 to 2.80 Å) contacts, for the two new faces together.", "The remaining notes are on the crystal's structure and ground state.", "In its magnetic order, a distortion strains the crystal by up to 0.2% and shifts atoms by up to 0.03 Å, which is averaged out in the structure that is given.", "Without a U, the gap in r²SCAN of a compound with moments on an open d shell can be several times too narrow."]}, "run_times": {"this_property": ["The learned potential PET-OMat, first guess at the structure, which DFT may not use (32 atoms): 10 s on 4 vCPUs (Intel Xeon).", "The learned potential PET-OMat, screening and relaxations of candidate slabs, 6 runs: from 9 s (at most 96 atoms) to 4.1 min (at most 96 atoms, 4 faces) on 16 vCPUs, summing to 11 min.", "r²SCAN single point, 14 runs (spin-polarised): from 20 s (32 atoms, 132 k-points) to 30 min (192 atoms, 28 k-points, cell with vacuum) on 16 vCPUs, summing to 2.3 h.", "r²SCAN single point, 2 runs (192 atoms, 28 k-points, spin-polarised, cell with vacuum): 38 min each on 32 vCPUs (Intel Xeon).", "r²SCAN relaxation in a fixed cell, 10 runs (spin-polarised, cell with vacuum): from 90 s (64 atoms, 9 k-points, 4 steps) to 17 min (128 atoms, 15 k-points, 5 steps) on 16 vCPUs, summing to 57 min.", "r²SCAN relaxation in a fixed cell, 2 runs (15 k-points, spin-polarised, cell with vacuum, 5 steps): 13 min (128 atoms) and 13 min (192 atoms) on 32 vCPUs (Intel Xeon).", "r²SCAN single point with band energies (192 atoms, 28 k-points, bands at 17 k-points, spin-polarised, cell with vacuum): 32 min on 32 vCPUs (Intel Xeon).", "r²SCAN single point with band energies, 4 runs (spin-polarised): from 5 s (32 atoms, 36 k-points, bands at 1 k-point) to 17 min (96 atoms, 70 k-points, bands at 29 k-points, cell with vacuum) on 16 vCPUs, summing to 35 min.", "HSE06 single point with band energies (32 atoms, 36 k-points, bands at 4 k-points, spin-polarised): 96 s on 32 vCPUs (Intel Xeon).", "HSE06 single point, 2 runs (64 atoms, spin-polarised, cell with vacuum): 9.2 min (12 k-points) and 16 min (9 k-points) on 16 vCPUs.", "Together these used 144 vCPU-hours.", "These runs were for 4 cuts of its faces together."]}}